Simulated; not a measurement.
{"property": "how strain changes a hop's barrier", "host": "zircon-type ZrSiO4", "formula": "ZrSiO4", "defect": "an interstitial Fe", "symbol": "Fe_i", "method": "Plane-wave PAW DFT, in a supercell of 180 sites with one k-point away from Γ, Gaussian smearing of 0.01 eV and no symmetry, at 0 K and without vibrations, dispersion or spin–orbit coupling. The starts are the lowest form and the highest saddle of the lowest path for long-range travel that a search with elastic bands had found in r²SCAN, without strain and with an older build. r²SCAN relaxed the atoms to 0.005 eV/Å without strain, and to 0.01 at each strain of the series. The saddle, to twice those forces, came from a minimum-mode search that tested its curvature and order once but not its ends, and was mostly followed by relaxations across that mode and our own Newton steps along it. HSE06 and PBEsol each moved the atoms again, without strain. Each method has its own lattice and elastic constants, and its cutoff's middle is 570 eV in r²SCAN, 510 eV in HSE06 and 510 eV in PBEsol. Each relaxed cell was searched for lower electronic states, with an open shell's net spin held. A strained one starts from the unstrained structure and magnetic order, so another form may come lower under strain. Dipoles come from the stress less the perfect supercell's, averaged over the defect's own symmetry. Charged formation energies have Kumagai and Oba's correction, with r²SCAN's static permittivity and its slope in the strain. Their dipoles take the band edge's own slope, in place of the program's estimated offset. A barrier is a plain difference of energies.", "known_error": "This kind missed its check against measurements. The main methods missed five measured migration volumes, all small, by 93% of their mean size on average. Only one was in a host with a gap, germanium, where r²SCAN has the right sign but over twice the size. No saddle's anisotropy was checked. A migration volume can depend on the supercell's size, mostly in oxides and Ge. In r²SCAN a larger supercell changed 13 of 77 migration volumes by over 10% and 0.5 Å³, with a median of 19% among those. Ten of them were among the 32 in oxides, and two among the five in Ge.", "definitions": "Strain and stress are positive in tension. The conventional cell's a lies along x and its b in the plane of x and y, and tensors are listed as xx, yy, zz, yz, xz and xy. The elastic dipole is minus the formation energy's slope in the strain, with the atoms' chemical potentials fixed. The relaxation volume is that energy's slope in the pressure, where 1 Å³ is 6.24 meV/GPa. It's the crystal's change of volume at a fixed number of sites. An atom's listed neighbours are only its nearest, and may leave out bonds that are over about a tenth longer. A charged defect's values depend on where its electrons go, and have the Fermi level tied to the valence band's top unless they name the conduction band. Where a strain splits either edge, dipoles and slopes take its mean. The barrier is the saddle's energy over the lowest form's, which needn't lie beside it, and leaves out the defect's formation. The migration dipole is the saddle's less the mean over the lowest form's orientations, and a positive migration volume means that pressure raises the barrier. Under biaxial strain the crystal is a film on the named plane with a free face, and under uniaxial stress a bar along the named direction with free sides, both by linear elasticity. Slopes are for the printed orientation under each equivalent plane or direction. The series takes at each sign the one that lowers the energy most, as if the defect could turn, and does so for the form and the saddle separately, so it gives the easiest copy of this hop, which needn't be enough for long-range travel. The barrier's slopes hold only while a strain splits the lowest form's orientations by less than kT.", "notes": ["This charge needn't be the stable one at a given Fermi level.", "Without strain, one such path runs only along one line, or any equivalent one, and the search found none as low that spreads further.", "All the methods share a supercell and k-point that needn't have the host's symmetry. Where an unpaired electron has nearly equal orbitals to choose from, that can pick one or turn the dipole."], "host_crystal": {"space_group": "I4_1/amd", "a_b_c_Å": {"r²SCAN": [6.623, 6.623, 5.988], "HSE06": [6.616, 6.616, 5.966], "PBEsol": [6.616, 6.616, 5.976]}, "volume_per_atom_Å3": {"r²SCAN": 10.94, "HSE06": 10.88, "PBEsol": 10.9}, "bulk_modulus_GPa": {"r²SCAN": 223, "HSE06": 223, "PBEsol": 217}, "elastic_constants_in_r²SCAN_GPa": {"C11": 417, "C12": 66, "C13": 154, "C33": 480, "C44": 110, "C66": 49}, "band_gap_eV": {"r²SCAN": 5.24, "HSE06": 6.49, "PBEsol": 4.7}, "gap_under_pressure_meV_per_GPa": {"r²SCAN": 27.6, "HSE06": 27.5, "PBEsol": 25.8}}, "lowest_form": {"charge": 3, "net_spin_μB": 5, "structure_in_r²SCAN": {"point_group_within_0.04_Å": "2", "in_words": "One Fe lies between the sites, with 6 O at 1.91 to 2.08 Å and 2 Si at 2.56 Å. The host's other largest moves are O by 0.35 Å and O by 0.35 Å. The largest moments, in μB, are 3.96 on Fe, 0.16 on O, 0.16 on O and 0.13 on O.", "nearest_atoms_Å": ["Fe 0.00 0.00 0.00", "O 1.86 -0.33 0.31", "O -1.86 -0.34 -0.30", "O 0.42 1.60 -1.13", "O -0.42 1.60 1.13", "O 0.38 -1.38 -1.51", "O -0.38 -1.38 1.51", "Si -1.81 -1.65 0.75", "Si 1.81 -1.65 -0.74"]}, "Bader_charges_and_volumes_in_r²SCAN": "Fe +1.77 e and 7.2 Å³; the perfect host's O -1.52 e and 13.3 Å³; the perfect host's Si +3.32 e and 2.8 Å³; the perfect host's Zr +2.77 e and 9.6 Å³", "elastic_dipole_eV": {"r²SCAN": [22.9, 13.5, 12.2, 0.0, -0.9, 0.0], "HSE06": [23.2, 13.1, 13.5, 0.0, -1.0, 0.0], "PBEsol": [20.1, 11.8, 13.1, 0.0, -1.2, 0.0]}, "relaxation_volume_Å3": {"r²SCAN": 12.2, "HSE06": 12.4, "PBEsol": 11.3}, "relaxation_volume_with_the_Fermi_level_at_the_conduction_band_Å3": {"r²SCAN": 25.4, "HSE06": 25.6, "PBEsol": 23.7}}, "saddle": {"charge": 3, "net_spin_μB": 5, "structure_in_r²SCAN": {"point_group_within_0.04_Å": "2", "in_words": "One Fe lies between the sites, with 4 O at 1.86 to 1.92 Å and 1 Si at 2.54 Å. The host's other largest moves are Zr by 0.35 Å. The largest moments, in μB, are 3.93 on Fe, 0.19 on O, 0.19 on O and 0.17 on O.", "nearest_atoms_Å": ["Fe 0.00 0.00 0.00", "O 1.75 -0.44 0.47", "O -0.44 1.75 -0.47", "O -1.63 -0.42 0.93", "O -0.41 -1.63 -0.94", "Si -1.79 -1.80 -0.01", "Zr 1.93 1.93 -0.01"]}, "Bader_charges_and_volumes_in_r²SCAN": "Fe +1.73 e and 7.8 Å³", "elastic_dipole_eV": {"r²SCAN": [20.2, 20.2, 11.2, -1.3, 1.3, -0.8], "HSE06": [20.4, 20.4, 12.2, -1.4, 1.4, -0.9], "PBEsol": [17.7, 17.7, 12.3, -1.4, 1.4, -0.6]}, "relaxation_volume_Å3": {"r²SCAN": 13.2, "HSE06": 13.5, "PBEsol": 12.2}, "relaxation_volume_with_the_Fermi_level_at_the_conduction_band_Å3": {"r²SCAN": 26.4, "HSE06": 26.7, "PBEsol": 24.6}}, "hop": {"largest_moves_between_its_ends": "Fe by (-0.1, 0.1, -1.5) Å", "barrier_eV": {"r²SCAN": 0.32, "HSE06": 0.37, "PBEsol": 0.24}, "migration_dipole_eV": {"r²SCAN": [2.0, 2.0, -1.0, -1.3, 1.3, -0.8], "HSE06": [2.3, 2.3, -1.3, -1.4, 1.4, -0.9], "PBEsol": [1.7, 1.7, -0.8, -1.4, 1.4, -0.6]}, "migration_volume_Å3": {"r²SCAN": 1.0, "HSE06": 1.1, "PBEsol": 0.9}, "slopes_of_the_barrier": {"meV_per_%_of_biaxial_strain": {"(0 0 1)": {"r²SCAN": -47, "HSE06": -54, "PBEsol": -40}}, "meV_per_%_of_strain_under_uniaxial_stress": {"[1 0 0], [0 1 0]": {"r²SCAN": -22, "HSE06": -26, "PBEsol": -19}}}, "classical_rates_with_an_assumed_prefactor_of_1e13_per_s": {"at_400_°C": {"log10_of_hops_per_s": {"r²SCAN": 10.6, "HSE06": 10.2, "PBEsol": 11.2}, "factor_at_1_GPa_of_pressure": {"r²SCAN": 0.9, "HSE06": 0.89, "PBEsol": 0.91}, "range_of_the_methods_in_decades": 1.0}}}, "agreement_of_the_methods": "Each of the defect's volumes and slopes has 3 methods. Of the 7 that aren't close to zero, they agree on every sign, and their range is a median 9% of the largest size.", "series_in_r²SCAN": {"hydrostatic_pressure": {"volume_change_%": [-1.5, 0.0, 1.5], "pressure_GPa": [3.48, 0.0, -3.21], "lowest_form": {"mean_distance_from_Fe_to_its_6_nearest_O_Å": [1.994, 2.0, 2.006]}, "saddle": {"mean_distance_from_Fe_to_its_4_nearest_O_Å": [1.89, 1.893, 1.896]}, "barrier_eV": [0.344, 0.324, 0.303]}, "biaxial_strain_on_(0 0 1)": {"strain_%": [-2.0, -1.0, 0.0, 1.0, 2.0], "stress_GPa": [-8.51, -4.05, 0.0, 3.64, 6.89], "volume_change_per_unit_strain": 1.36, "lowest_form": {"mean_distance_from_Fe_to_its_6_nearest_O_Å": [1.984, 1.992, 2.0, 2.008, 2.017]}, "saddle": {"mean_distance_from_Fe_to_its_4_nearest_O_Å": [1.88, 1.886, 1.893, 1.901, 1.91]}, "barrier_eV": [0.421, 0.371, 0.324, 0.277, 0.231]}, "uniaxial_stress_along_[1 0 0]_unless_another_is_named": {"strain_%": [-1.0, 0.0, 1.0], "stress_GPa": [-3.81, 0.0, 3.53], "volume_change_per_unit_strain": 0.65, "lowest_form": {"direction": ["[0 1 0]", null, "[1 0 0]"], "mean_distance_from_Fe_to_its_6_nearest_O_Å": [1.995, 2.0, 2.002]}, "saddle": {"mean_distance_from_Fe_to_its_4_nearest_O_Å": [1.89, 1.893, 1.897]}, "barrier_eV": [0.397, 0.324, 0.352]}}, "run_times": ["r²SCAN relaxation and search for lower states of the perfect supercell, in the DFT code (180 atoms): 416 s on 8 vCPUs (AMD EPYC).", "r²SCAN relaxation and search for lower states, in the DFT code (181 atoms): 471 s on 8 vCPUs (AMD EPYC 9755).", "r²SCAN relaxations and searches for lower states under strain of the perfect supercell, in the DFT code, 4 runs (180 atoms): 612 to 976 s each on 8 vCPUs (AMD EPYC).", "r²SCAN relaxations and searches for lower states under strain, in the DFT code (181 atoms): 3,135 s on 8 vCPUs (AMD EPYC 9755).", "r²SCAN saddle search and search for lower states, in the DFT code (181 atoms): 2,270 s on 8 vCPUs (AMD EPYC 9755).", "r²SCAN saddle searches and searches for lower states under strain, in the DFT code (181 atoms): 3,566 s on 8 vCPUs (AMD EPYC 9755).", "HSE06 relaxation and search for lower states of the perfect supercell, in the DFT code (180 atoms): 40 s on one H100.", "HSE06 relaxation and search for lower states, in the DFT code (181 atoms): 34 s on one H100.", "HSE06 saddle search and search for lower states, in the DFT code (181 atoms): 33 s on one H100.", "PBEsol relaxation and search for lower states of the perfect supercell, in the DFT code (180 atoms): 130 s on 8 vCPUs (AMD EPYC).", "PBEsol relaxation and search for lower states, in the DFT code (181 atoms): 264 s on 8 vCPUs (AMD EPYC 9755).", "PBEsol saddle search and search for lower states, in the DFT code (181 atoms): 254 s on 8 vCPUs (AMD EPYC 9755)."]}